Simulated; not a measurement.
{"step": "SiH2Cl2* → SiHCl2* + H*", "covered_by": "Br*, 10 in the cell, or 7.4 a nm²", "face": "Mo₃Si(110)", "about": "Part of a network of reactions for the thermal atomic layer deposition of Mo3Si on itself. The slab was cut from the crystal at rev-vdW-DF2's lattice (a = 4.891 Å), and is 6.7 Å thick, with its lowest 44% of atoms held and Si outermost. In rev-vdW-DF2 it had the lowest surface energy of 15 endings of 5 low-index faces that aren't polar, each in its smallest cell, at chemical potentials midway between those of the film's equilibria with its two neighbouring solids. In rev-vdW-DF2's tests of this slab with Cl, CO and an adatom, a finer k-mesh than the energies' moved an energy of adsorption by up to 0.008 eV (0.5%), a wider cell (where the site was the same) by 0.005 eV (0.3%), and more held layers by 0.05 eV (3.1%), where the percentages are of those energies' mean size.", "method": "Plane-wave PAW DFT in our DFT code. rev-vdW-DF2 made the structures and vibrations, from starts that learned potentials proposed, and r²SCAN+rVV10, optB88-vdW and RPBE are single points on those structures. optB88-vdW is close kin to rev-vdW-DF2, so their agreement shows little. RPBE has no dispersion, so it binds large fragments too weakly, to the slab and to each other. A star marks what is adsorbed. Energies are electronic, with no zero-point energy unless they say so. PET-MAD ran with D3 dispersion. The slab is Mo48Si24, with its lowest 32 atoms held, in a cell of 1.35 nm² by 25 Å, with a dipole correction. Its k-mesh is 2×2 shifted for structures and 3×3 shifted for energies, which are extrapolated from a Gaussian smearing of 0.2 eV. Each energy had a search for lower electronic states. rev-vdW-DF2's also tested for a magnet, and the other methods have spin only where it found one. In a bond or a structure the slab's atoms are marked (s) and the layer's (l), and z is from the slab's highest atom under the layer alone. Atoms count as bonded within 1.22 times the sum of their covalent radii plus 0.1 Å, and hollows of different stacking aren't told apart. Wavenumbers are with the slab held still, so by the reduced mass the stretch of a bond to one of its atoms is too low, by up to about half where that atom is much the lighter. The layer is held still too, so the stretch of a heavy atom's bond to one of its light atoms can be several times too low. The layer's copies are spectators, and whatever the equation names is added to them. Every structure has that same count, which stay whole on the slab but are arranged anew, and its energy is taken against the layer alone, as its own search arranged it, which needn't be the lowest way. What is added can squeeze the spectators into the rest of a small cell, which can cost more than on a wide face at this coverage. Only a metal atom that is added, bare or in a complex, may bond to spectators, and not if one of its ligands is their like. Any other bond to one counts as another species, and so as another step. Whether such a layer would form, or last at a process's temperature, isn't tested here. Each reactant and product is at its lowest found, in a cell of its own with the whole layer. But SiH2Cl2* was sought by landing the free molecule, so a lower form may lie behind a barrier. A path may pass through such a form, and the values still count from the given one.", "the_layer_alone_in_rev-vdW-DF2": {"copies_by_their_bonds": {"Br to 1 Mo and 1 Si": 6, "Br to 1 Mo": 2, "Br to 1 Si": 2}}, "search": "The learned potential PET-MAD began 18 scans and 40 guesses with the bonds half made, tried tops in 64 further arrangements of the spectators, and refined the lowest. DFT tried 2 of its lowest paths, and a lower one may exist. Moves between sites, of the spectators too, are taken to be faster than the step.", "known_errors": ["Against 15 barriers of small molecules on Ru, Rh, Ir and NiAl, derived from measurements (three are those of functionals that match molecular beams, one of them RPBE), the mean absolute error was 0.41 eV (46% of the mean size) in rev-vdW-DF2, 0.50 (55%) in r²SCAN+rVV10, 0.35 (39%) in optB88-vdW and 0.16 (18%) in RPBE. On average rev-vdW-DF2 put the 7 from the gas 0.56 eV (77%) too low, the 5 splittings on the surface 0.29 eV (31%) too low and the 3 recombinations 0.28 eV (22%) too high. In rev-vdW-DF2, 29 differences between them of over 0.2 eV (0.87 on average) were 58% off, and 86% had the right sign. So rev-vdW-DF2 missed our pass mark (0.2 eV and 25%, with differences under 50% off and 85% right in sign). RPBE met it. Trends between faces are barely tested. No measured case had a halogen, a precursor or a large ligand, or was on Mo or a silicide.", "That check is of clean faces. Among spectators only two values were checked, water's binding among O on Ru and CO's barrier to burning among O on Rh (with 0.44 of a layer, against the measured 0.5), and the mean absolute error was 0.18 eV (20% of the mean size) in rev-vdW-DF2, 0.33 (37%) in r²SCAN+rVV10, 0.18 (21%) in optB88-vdW and 0.27 (30%) in RPBE. These are too few for a pass.", "A lower arrangement may exist. A fragment that is no step's reactant has seldom had such a start.", "Of 161 random states and tops on covered faces, a search twice as long from another seed found one lower by over 0.1 eV for 29 (18%), by 1.12 eV at most, and only a higher one for 25. It found one for 1 of the 2 that had none.", "In 14 random cases with no spin in the narrower cells, VASP's r²SCAN+rVV10 gave the saddles' heights over their two ends within 0.008 eV of this program's on average (1.0% of their mean size), and 0.04 eV at worst."], "outcome": "The top is a saddle that was converged on DFT's forces, with a negative curvature along its mode. DFT relaxations from its two sides gave the structures before and after it. Those could stop at 0.05 eV/Å, so either may be a shelf and no true minimum.", "top_above_the_reactants_eV": {"covered": {"rev-vdW-DF2": 1.07, "r²SCAN+rVV10": 1.12, "optB88-vdW": 1.31, "RPBE": 2.1, "range": "1.03 eV, 74% of their mean size (0.24 eV without RPBE)"}, "clean": {"rev-vdW-DF2": 0.15, "r²SCAN+rVV10": 0.19, "optB88-vdW": 0.15, "RPBE": 0.14}}, "top_above_the_free_molecule_eV": {"covered": {"rev-vdW-DF2": 0.76, "r²SCAN+rVV10": 0.78, "optB88-vdW": 0.89, "RPBE": 2.37, "range": "1.61 eV, 134% of their mean size (0.13 eV without RPBE)", "signs": "agree"}, "clean": {"rev-vdW-DF2": -1.41, "r²SCAN+rVV10": -1.48, "optB88-vdW": -1.29, "RPBE": -0.62}}, "top_above_the_products_eV": {"covered": {"rev-vdW-DF2": 0.17, "r²SCAN+rVV10": 0.17, "optB88-vdW": 0.22, "RPBE": 0.23, "range": "0.06 eV, 30% of their mean size (0.05 eV without RPBE)"}, "clean": {"rev-vdW-DF2": -0.06, "r²SCAN+rVV10": -0.09, "optB88-vdW": -0.07, "RPBE": -0.09}}, "reaction_energy_eV": {"covered": {"rev-vdW-DF2": 0.9, "r²SCAN+rVV10": 0.95, "optB88-vdW": 1.09, "RPBE": 1.87, "range": "0.97 eV, 81% of their mean size (0.19 eV without RPBE)", "signs": "agree"}, "clean": {"rev-vdW-DF2": 0.22, "r²SCAN+rVV10": 0.29, "optB88-vdW": 0.22, "RPBE": 0.24}}, "rise_of_the_top_from_the_clean_face_eV": {"rev-vdW-DF2": 2.18, "r²SCAN+rVV10": 2.25, "optB88-vdW": 2.18, "RPBE": 2.99, "range": "0.81 eV, 34% of their mean size (0.07 eV without RPBE)", "signs": "agree"}, "rates": {"about": "By transition-state theory, at kT/h over the highest in free energy of the top and the two sides, with no tunnelling, diffusion or count of equivalent paths. Where two fragments meet, a constant is per site, and is to be multiplied by both coverages. The adsorbate's atoms vibrate harmonically on a rigid slab, with imaginary modes and those under 50 cm⁻¹ raised to that, which understates the entropy of what is loosely bound. They leave out the layer's own vibrations and the entropy of its arrangements.", "°C": [200, 300, 400], "forward": {"rev-vdW-DF2_zero_point_change_to_the_top_eV": -0.07, "rev-vdW-DF2_prefactor_over_the_top_at_300_°C_per_s": "1.6e+11", "log10_rate_constant_per_s": {"rev-vdW-DF2": [0.6, 2.4, 3.8], "r²SCAN+rVV10": [0.0, 2.0, 3.4], "optB88-vdW": [-2.0, 0.4, 2.0], "RPBE": [-10.4, -6.6, -3.9], "range": [11.0, 9.0, 7.7], "range_without_RPBE": [2.6, 2.0, 1.8]}}, "backward": {"rev-vdW-DF2_zero_point_change_to_the_top_eV": -0.02, "rev-vdW-DF2_prefactor_over_the_top_at_300_°C_per_s": "4.8e+12", "log10_rate_constant_per_s": {"rev-vdW-DF2": [11.1, 11.4, 11.7], "r²SCAN+rVV10": [11.1, 11.4, 11.6], "optB88-vdW": [10.6, 11.0, 11.3], "RPBE": [10.5, 10.9, 11.2], "range": [0.6, 0.5, 0.5], "range_without_RPBE": [0.5, 0.4, 0.4]}}, "from_the_gas": {"about": "Of an ideal gas that is trapped at every collision, and then either leaves or takes this step, on 15 sites a nm². It assumes a free way to where the path begins, which may be a ready hole in the layer, so the real chance may be orders of magnitude lower.", "collisions_per_site_and_s_at_10_Pa": [8000.0, 7300.0, 6700.0], "log10_chance_per_collision_if_the_way_in_is_free": {"rev-vdW-DF2": [-12.7, -11.2, -10.1], "r²SCAN+rVV10": [-12.9, -11.3, -10.2], "optB88-vdW": [-14.1, -12.3, -11.1], "RPBE": [-29.8, -25.3, -22.1], "range": [17.1, 14.1, 12.0], "range_without_RPBE": [1.4, 1.1, 1.0]}}}, "in_rev-vdW-DF2": {"apart": {"SiH2Cl2*": "it lies clear of the slab", "SiHCl2*": "Si to 1 Mo", "H*": "H to 2 Mo"}, "along_the_path": {"before": {"eV_against_the_top_on_the_structures_mesh": 0.0, "parting_Si2–H3_Å": 1.91, "bonded": "Si to 1 Mo and 1 Si; H to 1 Mo; Cl to 1 Si"}, "top": {"eV_against_the_top_on_the_structures_mesh": 0.0, "parting_Si2–H3_Å": 1.95, "bonded": "Si to 1 Mo and 1 Si; H to 1 Mo; Cl to 1 Si"}, "after": {"eV_against_the_top_on_the_structures_mesh": -0.1, "parting_Si2–H3_Å": 2.54, "bonded": "Si to 1 Mo and 1 Si; H to 2 Mo; Cl to 1 Si"}}, "at_the_top": {"bonds_to_the_slab_Å": {"Si2–Mo(s)": [2.54], "Si2–Si(s)": [2.86], "H3–Mo(s)": [1.75], "Cl5–Si(s)": [2.5]}, "own_bonds_Å": {"Cl1–Si2": 2.08, "Si2–H4": 1.47, "Si2–Cl5": 2.18}, "bader_charge_e": -0.43, "bader_charges_e": {"Cl1": -0.73, "Si2": 1.92, "H3": -0.31, "H4": -0.62, "Cl5": -0.69}, "work_function_eV": {"the_layer_alone": 5.41, "with_it": 5.46}, "wavenumbers_cm-1": "68 75 96 114 125 189 236 302 346 424 497 777 800 1719 2247", "to_the_nearest_spectators_Å": ["H4–Br(l) 2.70", "Cl5–Br(l) 3.17", "H3–Br(l) 3.22"], "structure_Å": "Cl1 0.00 0.00 3.31; Si2 0.78 -1.36 1.95; H3 -0.83 -1.40 0.85; H4 0.59 -2.65 2.64; Cl5 2.93 -1.27 2.26; Mo(s) 0.23 -1.18 -0.53; Si(s) 2.66 -1.94 -0.13; Br(l) 1.48 -5.02 1.69; Br(l) 4.81 -3.78 1.81; Br(l) -3.95 -1.63 1.58"}}, "notes": ["SiH2Cl2* is bound differently on the clean face (Si to 2 Mo and 2 Si; H to 1 Mo (×2)), so the two faces' values are of unlike states.", "Where a top lies below the reactants or the products, the barrier is only the rise to the higher of those.", "In RPBE the reactant lies above the free molecule at this structure, so barriers and rates from that state mean little there."], "doubts": ["Some of these results are doubtful; see the notes after them."], "notes_on_the_results": {"doubts": ["In rev-vdW-DF2 2 of 3 starts of SiH2Cl2* on the clean face didn't stay as they were. The lowest of those became SiHCl2* + H*, 0.31 eV above the given state, which may be short-lived.", "In rev-vdW-DF2 1 of 5 starts of SiHCl2* didn't stay as they were. The lowest of those bonded to a spectator, or changed or pushed off one, 0.77 eV below the given state, which may be short-lived.", "On a rigid slab the saddle has no imaginary mode, so its lowest one is left out of the rates."]}, "run_times": ["a search for a fragment's layers with the learned potential PET-MAD (92 atoms): 2,892 s on 16 vCPUs (AMD EPYC).", "anneals by molecular dynamics, and relaxations with a learned potential, and not DFT (82 atoms): 86 s on one shared H100.", "relaxations with a learned potential, and not DFT (82 atoms): 2 s on one shared H100.", "rev-vdW-DF2 relaxation of a slab in our DFT code, 5 runs (82 atoms): 75 to 114 s each on 16 vCPUs (AMD EPYC).", "rev-vdW-DF2 single point on a slab in our DFT code, with a search for lower electronic states, 4 runs (82 to 87 atoms): 21 to 367 s each on 16 vCPUs (AMD EPYC).", "a search for a fragment's poses with the learned potential PET-MAD (77 atoms): 263 s on 16 vCPUs (AMD EPYC).", "a search for a step's saddles with the learned potential PET-MAD, 2 runs (77 to 87 atoms): 281 to 1,167 s each on 16 vCPUs (AMD EPYC).", "a search for a fragment's poses among spectators with the learned potential PET-MAD (87 atoms): 505 s on 16 vCPUs (AMD EPYC).", "rev-vdW-DF2 search for a saddle and its ends in our DFT code, with the learned potential PET-MAD choosing the steps (87 atoms): 3,818 s on 16 vCPUs (Intel Xeon).", "r²SCAN+rVV10 single point on a slab in our DFT code, with a search for lower electronic states, 2 runs (82 to 87 atoms): 125 to 209 s each on 16 vCPUs (AMD EPYC, Intel Xeon).", "optB88-vdW single point on a slab in our DFT code, with a search for lower electronic states, 2 runs (82 to 87 atoms): 44 to 47 s each on 16 vCPUs (AMD EPYC).", "RPBE single point on a slab in our DFT code, with a search for lower electronic states, 2 runs (82 to 87 atoms): 69 to 86 s each on 16 vCPUs (Intel Xeon).", "rev-vdW-DF2 force constants of an adsorbate by finite differences in our DFT code (87 atoms): 400 s on 16 vCPUs (AMD EPYC)."]}